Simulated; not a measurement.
{"formula": "SnSO4", "space_group": "P-1", "property": "dielectric response", "method": {"name": "r²SCAN perturbation theory for the field, and r²SCAN+rVV10 finite displacements for the vibrations, at 0 K", "program": "dft", "known_error": "In our tests against measurements, in r²SCAN, electronic permittivities of main-group and closed-shell compounds were typically 4% too high (65 crystals), and static ones from 20 to 40 were 16% off (20, mostly measured at room temperature)."}, "notes": ["The indices and the reflectance, at normal incidence, hold well below the gap and above the vibrations, and the polarisability is by Clausius and Mossotti's relation. A single permittivity is a mean over directions, and the single index and the reflectance follow from the mean electronic permittivity. The principal indices are listed lowest first, and the birefringence is their spread.", "Tensors have x along a and y in the plane of a and b, and a Born tensor is that of the atom at its site's listed position, with a row for each direction of the field. An element's sites are numbered in the structure's order.", "The listed frequencies are harmonic, at Γ and transverse, with each degenerate set given once. Stability away from Γ wasn't calculated.", "The values leave out spin–orbit coupling.", "The remaining notes are on the crystal's structure and ground state.", "The gap in r²SCAN+rVV10 is typically 20 to 30% too narrow, by our tests."], "values": {"static_permittivity": 21.4, "electronic_permittivity": 3.57, "ionic_permittivity": 17.9, "refractive_index": 1.89, "principal_refractive_indices": [1.856, 1.871, 1.941], "birefringence": 0.085, "reflectance_below_the_gap": 0.095, "electronic_polarisability_Å3_per_formula_unit": 9.27, "static_permittivity_tensor": [[14.9, -10.5, -3.2], [-10.5, 39.1, 5.8], [-3.2, 5.8, 10.3]], "electronic_permittivity_tensor": [[3.5, 0.01, 0.02], [0.01, 3.63, 0.16], [0.02, 0.16, 3.58]], "born_charges_e": [{"site": "Sn", "mean": 3.49, "tensor": [[3.45, -0.37, -0.11], [-0.13, 3.61, 0.47], [-0.03, 0.08, 3.42]]}, {"site": "S", "mean": 4.2, "tensor": [[4.0, 0.46, 0.2], [-0.4, 4.23, -0.6], [-0.33, 0.55, 4.36]]}, {"site": "O1", "mean": -1.92, "tensor": [[-2.55, 0.09, 0.35], [0.44, -2.07, 0.05], [0.5, -0.21, -1.12]]}, {"site": "O2", "mean": -1.88, "tensor": [[-0.87, -0.02, 0.27], [0.14, -1.01, -0.36], [0.45, -0.52, -3.76]]}, {"site": "O3", "mean": -1.93, "tensor": [[-2.16, -1.03, -0.42], [-1.14, -2.6, -0.4], [-0.32, -0.5, -1.02]]}, {"site": "O4", "mean": -1.96, "tensor": [[-1.86, 0.88, -0.28], [1.1, -2.16, 0.84], [-0.27, 0.6, -1.87]]}], "infrared_active_frequencies_cm-1": [80, 101, 130, 161, 195, 202, 406, 452, 568, 594, 624, 992, 1038, 1083, 1139], "permittivity_that_each_adds": [13.0, 1.22, 0.01, 0.73, 0.86, 1.08, 0.03, 0.01, 0.07, 0.03, 0.07, 0.04, 0.26, 0.21, 0.24], "other_optical_frequencies_cm-1": [49, 60, 79, 96, 114, 119, 154, 177, 239, 417, 454, 575, 613, 629, 1000, 1039, 1084, 1113], "highest_polar_longitudinal_frequency_cm-1": 1252}, "structure": {"cell": {"a": 4.79, "b": 4.966, "c": 7.246, "alpha": 96.71, "beta": 100.67, "gamma": 88.03}, "sites": [["Sn", "2i", 0.2298, 0.6949, 0.6991], ["S", "2i", 0.257, 0.8122, 0.191], ["O", "2i", 0.0346, 0.1766, 0.7708], ["O", "2i", 0.2642, 0.6764, 0.9999], ["O", "2i", 0.359, 0.0962, 0.2096], ["O", "2i", 0.4431, 0.6576, 0.3305]], "relaxed_in": "r²SCAN+rVV10", "starting_structure": "a calculated one from the Materials Project"}, "ground_state": {"method": "r²SCAN+rVV10", "program": "dft", "energy_above_hull_meV_per_atom": 72, "magnetic_order": "none"}, "notes_on_the_results": {"notes": ["Light that passes straight through the layers has indices of 1.871 and 1.903, which differ by 0.032.", "For a field straight across the layers the static permittivity is 10.3. Of the 17.9 that the ions add to the mean permittivity, 13.0 comes from the vibration at 80 cm⁻¹ (kinetic energy 50% O, 38% Sn and 12% S). The polar vibrations' mean frequency, weighted by what each adds and taken over inverse squares, is 89 cm⁻¹.", "The lowest optical vibration's kinetic energy is 77% Sn and 17% O, and the highest one's 57% O and 43% S.", "The structure's symmetry forbids piezoelectricity.", "The remaining notes are on the crystal's structure and ground state.", "The crystal's relaxation began in space group P-1 with 24 atoms in the primitive cell, and ended within 0.03 Å of a smaller cell in that group.", "Another structure of this formula, a measured one (COD 2106908) in space group Pnma, lies 18 meV per atom below the crystal."]}, "run_times": {"this_property": ["r²SCAN+rVV10 finite-difference Γ-point phonons with their ground state (12 atoms, 60 k-points): 77 s on 16 vCPUs (AMD EPYC).", "r²SCAN DFPT permittivity and Born charges with their ground state (12 atoms, 60 k-points, further k-points of its own for the field's response): 14 s on 16 vCPUs (AMD EPYC).", "Together these used 24 vCPU-minutes."]}}